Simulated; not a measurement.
{"material": "amorphous Sn₀.₆Hf₀.₄O₂ on 4H-SiC", "family": "amorphous insulators on GaN and silicon carbide", "design": {"channel": "4H-SiC", "host": "Sn", "guest": "Hf", "share": 0.4, "nitrogen": 0}, "what": "one cell of amorphous Sn₀.₆Hf₀.₄O₂", "formula": "Hf14Sn21O70", "method": "Quenched from the melt with the learned potential PET-MAD, which also gave the vibrations, and relaxed with its cell in r²SCAN (our DFT code). The gap with vibrations is from one snapshot, so its difference from the gap at rest is noisy. A gap is at Γ. It passes over one filled level for every 20 anions, and up to as many empty ones that are spread over fewer than ten atoms. The optical permittivity is from r²SCAN in VASP.", "check_against_measurements": {"summary": "Barriers for holes were compared with 18 photoemission values from three groups, mostly of simple oxides on GaN. A change of insulator within one group's values was 0.63 eV off, against 1.03 eV for predicting no change, but among the metal oxides alone it was hardly better than predicting no change. Barriers for electrons failed the same check (1.6 eV off, no better than no change), and oxynitrides, the interface's own dipole and the other properties are unchecked.", "properties": {"barrier for holes": {"bar": "missed, with an error in a change of 0.63 eV, where 0.5 was allowed and predicting no change gives 1.03", "least_change_taken_as_resolved": "0.65 eV"}}, "failed": {"barrier for electrons": "an error in a change of 1.63 eV, against a bar of 0.50 and 1.60 for predicting no change"}}, "known_limit": "Against 12 measured cases on GaN and SiC, ten of this method's conduction edges were within about 0.8 eV, as often high as low. MgO's was about 3 eV too low, and that of an oxide of Al and Ti 1.5 eV too high. So a change in the barrier for electrons between insulators was no better than predicting none.", "caveats": ["By our own rule, a cell is partly crystallised if its cations' strongest Bragg peak is over half a perfect crystal's. Glassy ones have 0.15 to 0.4 of it, and some lie between.", "The hybrid's gaps of these glasses can miss those of real films by about 2 eV either way. Silica's is 9.9 eV against a measured 8.9 (Afanas'ev and Stesmans, 2000), and MgO's barriers on GaN are 2.3 eV for holes and 0.1 for electrons, against a measured 1.2 and 2.8 (Supardan and colleagues, 2019)."], "quench_ps": 13.8, "partly_crystallised": false, "density_g_cm3": 7.375, "optical_permittivity_zz": 4.11, "gap_ev": {"r2scan": 2.382, "hse06": 3.412, "dielectric_dependent_pbe0": 4.089, "dielectric_dependent_pbe0_with_vibrations": 3.881}, "cations": {"Hf": {"anions_around": 6.5, "median_bond_angstrom": 2.118}, "Sn": {"anions_around": 5.571, "median_bond_angstrom": 2.056}}, "largest_force_left_ev_angstrom": 0.045, "structure_from_learned_potential": {"lattice_angstrom": [[11.104, 0.0, 0.0], [0.0, 11.104, 0.0], [0.0, 0.0, 11.104]], "sites_fractional": [["O", 0.4877, 0.9917, 0.8007], ["Hf", 0.8376, 0.2485, 0.642], ["Sn", 0.3817, 0.6139, 0.7346], ["O", 0.4873, 0.5013, 0.6215], ["Hf", 0.8257, 0.5001, 0.4844], ["Hf", 0.7191, 0.0466, 0.42], ["O", 0.3165, 0.1311, 0.4512], ["O", 0.102, 0.9274, 0.4476], ["O", 0.1992, 0.6187, 0.035], ["O", 0.4489, 0.4748, 0.1463], ["O", 0.8307, 0.7895, 0.143], ["O", 0.2074, 0.3901, 0.0528], ["O", 0.3464, 0.7558, 0.8303], ["Sn", 0.0026, 0.1225, 0.1901], ["O", 0.1007, 0.09, 0.613], ["Sn", 0.5047, 0.1447, 0.0361], ["Hf", 0.8156, 0.7795, 0.5961], ["Sn", 0.9898, 0.0778, 0.4712], ["Hf", 0.1775, 0.7947, 0.0975], ["Hf", 0.4757, 0.1557, 0.362], ["O", 0.9826, 0.5344, 0.1252], ["O", 0.9232, 0.1962, 0.7826], ["O", 0.3719, 0.774, 0.1259], ["O", 0.3856, 0.5936, 0.4299], ["O", 0.2719, 0.9117, 0.99], ["Hf", 0.8112, 0.5665, 0.7833], ["Sn", 0.5518, 0.4719, 0.9838], ["O", 0.0176, 0.308, 0.2227], ["O", 0.5015, 0.9675, 0.07], ["Sn", 0.7103, 0.7288, 0.0232], ["O", 0.9646, 0.8702, 0.6592], ["O", 0.6698, 0.1855, 0.7117], ["O", 0.0364, 0.8045, 0.9937], ["O", 0.6485, 0.9616, 0.2758], ["O", 0.6166, 0.5081, 0.3945], ["Sn", 0.486, 0.9232, 0.6305], ["O", 0.7868, 0.6652, 0.4219], ["Sn", 0.9572, 0.858, 0.847], ["Sn", 0.8705, 0.3958, 0.1428], ["O", 0.0004, 0.5943, 0.8238], ["O", 0.7122, 0.374, 0.5749], ["O", 0.8437, 0.1948, 0.122], ["O", 0.0154, 0.4903, 0.47], ["Sn", 0.0828, 0.3432, 0.3878], ["Sn", 0.0635, 0.4987, 0.9697], ["O", 0.8183, 0.7541, 0.7936], ["O", 0.1917, 0.6703, 0.2597], ["O", 0.8901, 0.0622, 0.3209], ["O", 0.1151, 0.1498, 0.3424], ["Sn", 0.275, 0.517, 0.1725], ["O", 0.6588, 0.2109, 0.3737], ["O", 0.4563, 0.7446, 0.6156], ["O", 0.5668, 0.7814, 0.3932], ["O", 0.1166, 0.9459, 0.8084], ["O", 0.6713, 0.9038, 0.6607], ["Sn", 0.2639, 0.1697, 0.621], ["O", 0.3115, 0.9816, 0.6333], ["Hf", 0.5655, 0.6381, 0.4982], ["Sn", 0.2317, 0.0043, 0.3391], ["O", 0.1499, 0.423, 0.8217], ["O", 0.1265, 0.9592, 0.1954], ["O", 0.3334, 0.8538, 0.3725], ["Sn", 0.1426, 0.9064, 0.6311], ["O", 0.8439, 0.9939, 0.8852], ["O", 0.4099, 0.2862, 0.6387], ["O", 0.2383, 0.1872, 0.7996], ["O", 0.9522, 0.2596, 0.4892], ["O", 0.4853, 0.3011, 0.9366], ["O", 0.8055, 0.4131, 0.3156], ["O", 0.656, 0.4458, 0.8225], ["Hf", 0.4818, 0.8667, 0.2417], ["Sn", 0.198, 0.0582, 0.9264], ["Sn", 0.2477, 0.7064, 0.4248], ["O", 0.2363, 0.4307, 0.3334], ["O", 0.3191, 0.1655, 0.0096], ["O", 0.8329, 0.0813, 0.5626], ["O", 0.9201, 0.362, 0.9678], ["O", 0.6327, 0.8537, 0.9191], ["O", 0.6716, 0.1342, 0.951], ["O", 0.5493, 0.6509, 0.9595], ["O", 0.7004, 0.6261, 0.6306], ["O", 0.6063, 0.7437, 0.1749], ["O", 0.9056, 0.423, 0.6817], ["Sn", 0.8676, 0.1787, 0.9453], ["Hf", 0.0665, 0.5164, 0.666], ["Hf", 0.2951, 0.3333, 0.9059], ["Sn", 0.5751, 0.3445, 0.6961], ["O", 0.1925, 0.3257, 0.5427], ["O", 0.0439, 0.1135, 0.0103], ["O", 0.396, 0.484, 0.8607], ["O", 0.9247, 0.6313, 0.612], ["O", 0.5428, 0.0335, 0.4924], ["O", 0.3892, 0.0361, 0.2547], ["Hf", 0.7413, 0.7938, 0.295], ["Hf", 0.3481, 0.4244, 0.5014], ["O", 0.1771, 0.7348, 0.5849], ["O", 0.5234, 0.2245, 0.1925], ["Hf", 0.617, 0.3728, 0.2801], ["O", 0.2539, 0.5316, 0.6339], ["Sn", 0.4471, 0.8305, 0.9573], ["Sn", 0.6709, 0.0061, 0.8191], ["O", 0.807, 0.8841, 0.4454], ["O", 0.458, 0.3337, 0.3905], ["O", 0.6812, 0.4144, 0.11], ["O", 0.7875, 0.5838, 0.9591]]}, "structure_after_r2scan": {"lattice_angstrom": [[11.48, -0.141, -0.082], [-0.141, 11.269, 0.069], [-0.082, 0.069, 10.64]], "sites_fractional": [["O", 0.4812, 0.0047, 0.7857], ["Hf", 0.8364, 0.2603, 0.6069], ["Sn", 0.4605, 0.6291, 0.7665], ["O", 0.4919, 0.501, 0.6184], ["Hf", 0.8329, 0.5515, 0.4396], ["Hf", 0.6924, 0.0003, 0.4807], ["O", 0.3101, 0.1177, 0.4704], ["O", 0.0861, 0.9103, 0.4668], ["O", 0.2248, 0.6207, 0.0395], ["O", 0.4576, 0.5079, 0.166], ["O", 0.8478, 0.8314, 0.0535], ["O", 0.2213, 0.3978, 0.0446], ["O", 0.3776, 0.7846, 0.8016], ["Sn", 0.9966, 0.1373, 0.1885], ["O", 0.0784, 0.0821, 0.6152], ["Sn", 0.5074, 0.1833, 0.0472], ["Hf", 0.8068, 0.7718, 0.6317], ["Sn", 0.9845, 0.059, 0.4569], ["Hf", 0.2145, 0.7937, 0.0997], ["Hf", 0.4718, 0.1373, 0.3883], ["O", 0.9902, 0.5261, 0.1079], ["O", 0.898, 0.2144, 0.7684], ["O", 0.4067, 0.7901, 0.0999], ["O", 0.3829, 0.5766, 0.4221], ["O", 0.2809, 0.9324, 0.9835], ["Hf", 0.8151, 0.5078, 0.821], ["Sn", 0.5747, 0.4807, 0.034], ["O", 0.023, 0.3129, 0.2141], ["O", 0.5147, 0.008, 0.069], ["Sn", 0.7081, 0.7319, 0.9801], ["O", 0.9433, 0.85, 0.7305], ["O", 0.6648, 0.1772, 0.6758], ["O", 0.0726, 0.7925, 0.9978], ["O", 0.67, 0.9558, 0.2928], ["O", 0.6352, 0.5177, 0.3564], ["Sn", 0.4208, 0.8954, 0.6369], ["O", 0.8424, 0.675, 0.3112], ["Sn", 0.9576, 0.8992, 0.9195], ["Sn", 0.8645, 0.4047, 0.1364], ["O", 0.9829, 0.5906, 0.8299], ["O", 0.7066, 0.3646, 0.5278], ["O", 0.848, 0.2037, 0.1152], ["O", 0.0152, 0.4935, 0.4574], ["Sn", 0.0833, 0.3471, 0.3884], ["Sn", 0.0936, 0.5217, 0.9628], ["O", 0.766, 0.6863, 0.8044], ["O", 0.2193, 0.6668, 0.2729], ["O", 0.9131, 0.0043, 0.2835], ["O", 0.1161, 0.1251, 0.3337], ["Sn", 0.2884, 0.5142, 0.1824], ["O", 0.6496, 0.1649, 0.4022], ["O", 0.5024, 0.7357, 0.6202], ["O", 0.5288, 0.7764, 0.3747], ["O", 0.0961, 0.9735, 0.8316], ["O", 0.6929, 0.9149, 0.6594], ["Sn", 0.2366, 0.1622, 0.6341], ["O", 0.2734, 0.9831, 0.6784], ["Hf", 0.5514, 0.6286, 0.4631], ["Sn", 0.2354, 0.9788, 0.3698], ["O", 0.1451, 0.4438, 0.8048], ["O", 0.1661, 0.9086, 0.222], ["O", 0.3153, 0.8442, 0.478], ["Sn", 0.1078, 0.8975, 0.6613], ["O", 0.8238, 0.0184, 0.8903], ["O", 0.3865, 0.2937, 0.6829], ["O", 0.1987, 0.2091, 0.8081], ["O", 0.9577, 0.2436, 0.4658], ["O", 0.4823, 0.3433, 0.9595], ["O", 0.8224, 0.401, 0.3185], ["O", 0.6635, 0.421, 0.7883], ["Hf", 0.5203, 0.8729, 0.2235], ["Sn", 0.2002, 0.077, 0.9362], ["Sn", 0.2413, 0.6814, 0.4608], ["O", 0.247, 0.4066, 0.3319], ["O", 0.3355, 0.1819, 0.9923], ["O", 0.837, 0.0805, 0.5476], ["O", 0.8667, 0.3756, 0.9468], ["O", 0.6185, 0.8662, 0.9036], ["O", 0.6504, 0.163, 0.931], ["O", 0.5527, 0.6328, 0.9284], ["O", 0.7118, 0.6342, 0.5526], ["O", 0.6563, 0.7716, 0.1558], ["O", 0.8938, 0.4365, 0.664], ["Sn", 0.8268, 0.1973, 0.9306], ["Hf", 0.0538, 0.5469, 0.6532], ["Hf", 0.3029, 0.3514, 0.883], ["Sn", 0.5709, 0.3351, 0.6543], ["O", 0.1909, 0.3116, 0.5414], ["O", 0.048, 0.082, 0.0266], ["O", 0.3634, 0.5082, 0.8382], ["O", 0.928, 0.6569, 0.5755], ["O", 0.5157, 0.0047, 0.5207], ["O", 0.3988, 0.0002, 0.2877], ["Hf", 0.8034, 0.8386, 0.256], ["Hf", 0.3401, 0.417, 0.5142], ["O", 0.1493, 0.727, 0.6267], ["O", 0.5058, 0.2329, 0.226], ["Hf", 0.6438, 0.3436, 0.3305], ["O", 0.2218, 0.5362, 0.5742], ["Sn", 0.4452, 0.8901, 0.9402], ["Sn", 0.6587, 0.0232, 0.8016], ["O", 0.8043, 0.86, 0.457], ["O", 0.4832, 0.315, 0.4561], ["O", 0.677, 0.3667, 0.1359], ["O", 0.7453, 0.5562, 0.0162]]}, "run_times": ["r²SCAN and HSE06 on the channel's crystal in our DFT code (8 atoms): 8 s on 16 vCPUs (Intel Xeon).", "melt, quench and vibrations of the glass with PET-MAD, 6 runs (105 atoms): 1,326 to 1,436 s each on 4 vCPUs (Intel Xeon).", "r²SCAN relaxation of the glass in our DFT code, 6 runs (105 atoms): 171 to 917 s each on 16 vCPUs (AMD EPYC, Intel Xeon).", "levels of the glass in our DFT code, once with HSE06 and twice with dielectric-dependent PBE0, 6 runs (105 atoms): 366 to 795 s each on 16 vCPUs (AMD EPYC, Intel Xeon).", "melt and quench of the insulator on the channel with PET-MAD, 10 runs (279 atoms): 666 to 2,263 s each on 16 vCPUs (AMD EPYC, Intel Xeon).", "r²SCAN relaxation of the stack in our DFT code, 10 runs (375 atoms): 201 to 665 s each on 16 vCPUs (AMD EPYC, Intel Xeon)."]}